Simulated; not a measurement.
{"formula": "SrNi2Ir", "space_group": "R3m", "property": "Mössbauer parameters", "of": {"nucleus": "193Ir"}, "method": {"name": "r²SCAN", "program": "dft", "known_error": "These runs use the DFT code's usual PAW data, as the ground state did."}, "notes": ["The hyperfine field rests on the calculated magnetic order, leaves out its orbital and dipolar parts, which can be as large, and isn't given as a value. It has hardly been tested at this nucleus, and may be several times off.", "Spin–orbit coupling is left out, which can move the gradients at and beside Ir. In our tests it moved some heavy elements' by next to nothing, and Bi's in Bi₂Se₃ by over half.", "The gradients are those of the magnetic state, whose order, uneven filling of the orbitals or slight distortion can give a site a gradient or an asymmetry that the structure's symmetry forbids."], "caution": "The crystal's structure or ground state is in some doubt; see the notes after the results.", "structure": {"cell": {"a": 4.167, "c": 15.787}, "sites": [["Sr", "3a", 0, 0, 0], ["Ni", "3a", 0, 0, 0.1786], ["Ni", "3a", 0, 0, 0.4933], ["Ir", "3a", 0, 0, 0.8156]], "relaxed_in": "r²SCAN", "starting_structure": "a calculated one from the Alexandria database"}, "values": {"sites": {"Ir": {"isomer_shift_mm_per_s": 2.12, "quadrupole_splitting_mm_per_s": 2.67, "Vzz_1e21_V_per_m2": 17.3, "asymmetry": 0, "Vzz_axis": "along c", "contact_hyperfine_field_T": null}}}, "ground_state": {"method": "r²SCAN", "program": "dft", "energy_above_hull_meV_per_atom": 49, "magnetic_order": "ferromagnetic", "kind_of_order_is_decided_in_this_method": false}, "notes_on_the_results": {"notes": ["The parameters are for atoms at rest. Velocities are for the γ ray of 73 keV. The splitting has the sign of eQVzz, for the ground level's tabulated quadrupole moment Q of +751 mb (Stone, IAEA, INDC(NDS)-0833, 2021).", "At Ir the calculation gives a contact hyperfine field of −14.2 T, counted as positive along the crystal's net spin moment.", "By Löwdin's projections in the DFT code, Ir's d orbitals hold 8.09 electrons, and dxy + dx²−y² − (dxz + dyz)/2 − dz² is −0.37, with z along the axis of Vzz. These counts move charge from anions to cations, so they compare only between sites with like neighbours, and to about 0.03 electron. A positive imbalance makes Vzz more positive, but uneven p orbitals, which aren't counted, often outweigh it.", "The isomer shift is against Ir metal, from the density at the nucleus by a straight line that is fitted to the measured shifts of 7 sites. So few sites make the known error itself unsure, and five of them are complex ions, which we calculated in salts of our own choice.", "The remaining notes are on the crystal's structure and ground state.", "Another structure of this formula, one from Alexandria in space group R-3m, lies 25 meV per atom below the crystal.", "The magnetic order is undecided, since the lowest states are too close to rank with confidence. DFT often gives a metal weak moments that the real one lacks, so this one's may not be real."]}, "run_times": {"this_property": ["r²SCAN single point with electric field gradients (4 atoms, 15,680 k-points, spin-polarised): 1.9 min on 16 vCPUs (Intel Xeon).", "r²SCAN single point with electric field gradients on a coarser k-mesh as a check (4 atoms, 5,292 k-points, spin-polarised): 4.6 min on 4 vCPUs (Intel Xeon).", "r²SCAN single point (4 atoms, 3,456 k-points, spin-polarised): 56 s on 16 vCPUs (Intel Xeon).", "Together these used 64 vCPU-minutes."]}}